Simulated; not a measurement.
{"fragment": "CCCHO", "formula": "C3HO", "face": "Ir(100)", "about": "Part of a network of reactions for the thermal atomic layer deposition of Ir on itself. The slab was cut from the crystal at rev-vdW-DF2's lattice (a = 3.859 Å), and is 7.7 Å thick, with its lowest 60% of atoms held. In rev-vdW-DF2 its surface energy is 22% above that of the lowest face that was tried, (111). In rev-vdW-DF2's tests of this slab with Cl, CO and an adatom, a finer k-mesh than the energies' moved an energy of adsorption by up to 0.009 eV (0.5%), a wider cell (where the site was the same) by 0.02 eV (0.9%), and more held layers by 0.06 eV (3.3%), where the percentages are of those energies' mean size. This face is as it was cut. A real clean Ir(100) takes on a denser, nearly hexagonal top layer, which many adsorbates undo, and which wasn't calculated.", "method": "Plane-wave PAW DFT. rev-vdW-DF2 made the structures and vibrations, from starts that learned potentials proposed, and r²SCAN+rVV10, optB88-vdW and RPBE are single points on those structures. optB88-vdW is close kin to rev-vdW-DF2, so their agreement shows little, and RPBE has no dispersion, so it binds large fragments too weakly. A star marks what is adsorbed. Each fragment is alone in its cell on a clean face, where a film that grows is crowded and rough. Energies are electronic, with no zero-point energy unless they say so. The slab is Ir80, with its lowest 48 atoms held, in a cell of 1.19 nm² by 25 Å, with a dipole correction. Its k-mesh is 2×2 shifted for structures and 3×3 shifted for energies, which are extrapolated from a Gaussian smearing of 0.2 eV. Each energy had a search for lower electronic states. rev-vdW-DF2's also tested for a magnet, and the other methods have spin only where it found one. Free molecules and solids were relaxed in rev-vdW-DF2 too, in cells and meshes of their own, and each method has one cutoff for them and the slab. Atoms count as bonded within 1.22 times the sum of their covalent radii plus 0.1 Å, and hollows of different stacking aren't told apart. Wavenumbers are with the slab held still, so by the reduced mass the stretch of a bond to one of its atoms is too low, by up to about half where that atom is much the lighter.", "search": "The learned potential PET-MAD relaxed 112 starts, which were made by docking it at random sites. It then tried 64 changes to the lowest. Another learned potential relaxed 144 more starts. DFT relaxed 5 of the proposed structures.", "known_errors": ["Against 9 binding energies of H, O and small molecules on Ru, Rh and Ir, derived from measurements, the mean absolute error was 0.33 eV (29% of the mean size) in rev-vdW-DF2, 0.49 (43%) in r²SCAN+rVV10, 0.33 (29%) in optB88-vdW and 0.29 (25%) in RPBE. In rev-vdW-DF2, all of them were too strong. RPBE's error is mostly that of NH₃ and two alkanes, which it binds too weakly or not at all. In rev-vdW-DF2, 7 differences between them of over 0.2 eV (0.61 on average) were 25% off, and 100% had the right sign. So rev-vdW-DF2 missed our pass mark (0.2 eV and 25%, with differences under 50% off and 85% right in sign). Trends between faces are barely tested. No measured case had a halogen, a precursor or a large ligand, or was on Mo or a compound.", "A random 75 early fragments were searched again, about three times as hard and from another seed. In rev-vdW-DF2 that found a state over 0.1 eV lower (3% of a mean formation energy) in 6 of them, by at most 0.8 eV. The larger ones among them had had about 50 to 65 starts on PET-MAD, where later ones have 112."], "formation_energy_eV": {"reaction": "3 CH4(g) + H2O(g) → CCCHO* + 6.5 H2(g)", "rev-vdW-DF2": 3.65, "r²SCAN+rVV10": 3.9, "optB88-vdW": 3.74, "RPBE": 5.05, "range": "1.40 eV, 34% of their mean size (0.25 eV without RPBE)", "signs": "agree"}, "in_rev-vdW-DF2": {"bonded": "C to 3 Ir; C to 2 Ir; C to 1 Ir; O to 2 Ir", "bonds_to_the_slab_Å": {"C1–Ir(s)": [2.03, 2.04, 2.48], "C2–Ir(s)": [2.01, 2.17], "C3–Ir(s)": [2.19], "O5–Ir(s)": [2.15, 2.34]}, "own_bonds_Å": {"C1–C2": 1.43, "C2–C3": 1.44, "C3–H4": 1.1, "C3–O5": 1.38}, "bader_charge_e": -0.89, "bader_charges_e": {"C1": -0.28, "C2": -0.26, "C3": 0.49, "H4": 0.1, "O5": -0.94}, "work_function_eV": {"clean": 5.81, "with_it": 5.53}, "d_band_centre_of_the_bonded_atoms_when_clean_eV": -2.02, "largest_move_of_a_slab_atom_Å": 0.14, "wavenumbers_cm-1": "163 214 305 379 411 455 491 522 632 818 926 1015 1237 1312 3030", "poses_and_their_eV_above_it_on_the_structures_mesh": [["C to 2 Ir (×2); C to 1 Ir; O to 1 Ir", -0.01], ["C to 3 Ir; C to 2 Ir; C to 1 Ir; O to 2 Ir", 0.0], ["C to 2 Ir (×2)", 0.23], ["C to 4 Ir; C to 2 Ir; O to 1 Ir", 0.29], ["C to 2 Ir (×2); O to 1 Ir", 0.41]], "structure_Å": "C1 0.00 0.00 1.18; C2 -0.16 1.38 1.48; C3 0.62 2.51 1.92; H4 1.31 2.44 2.77; O5 0.17 3.80 1.70; Ir(s) -1.37 -1.07 0.10; Ir(s) 1.36 -1.06 0.11; Ir(s) 1.46 1.68 0.07; Ir(s) -1.51 1.64 0.01; Ir(s) -1.41 4.35 0.06; Ir(s) 1.42 4.39 0.06"}, "run_times": ["a search for a fragment's poses with the learned potential PET-MAD (85 atoms): 923 s on 16 vCPUs (Intel Xeon).", "relaxations with a learned potential, and not DFT (85 atoms): 11 s on one shared H100.", "rev-vdW-DF2 relaxation of a slab, 6 runs (80 to 85 atoms): 58 to 384 s each on 16 vCPUs (AMD EPYC, Intel Xeon).", "rev-vdW-DF2 single point on a slab, with a search for lower electronic states, 4 runs (80 to 85 atoms): 29 to 1,037 s each on 16 vCPUs (AMD EPYC, Intel Xeon).", "r²SCAN+rVV10 single point on a slab, with a search for lower electronic states, 2 runs (80 to 85 atoms): 193 to 739 s each on 16 vCPUs (AMD EPYC, Intel Xeon).", "optB88-vdW single point on a slab, with a search for lower electronic states, 2 runs (80 to 85 atoms): 49 to 68 s each on 16 vCPUs (AMD EPYC).", "RPBE single point on a slab, with a search for lower electronic states, 2 runs (80 to 85 atoms): 56 to 75 s each on 16 vCPUs (AMD EPYC, Intel Xeon).", "rev-vdW-DF2 force constants of an adsorbate by finite differences in the DFT code (85 atoms): 601 s on 16 vCPUs (AMD EPYC)."]}